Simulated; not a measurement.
{"formula": "Mg4Ta2O9", "space_group": "P-3c1", "property": "an insulator's gap by self-consistent GW, the same whatever the starting functional", "method": {"name": "QSGW, starting from the crystal as relaxed in r²SCAN", "program": "VASP 6.6.1; our DFT code", "as_run": ["QSGW, by VASP on top of our DFT code's G₀W₀, on the structure that r²SCAN relaxed in our DFT code, without spin–orbit coupling or phonons. Starting from HSE06, the levels and orbitals are iterated in both G and the screening."], "by_quantity": ["band gap, least direct gap: QSGW"], "in_general": "Quasiparticle self-consistent GW iterates the levels and orbitals until they reproduce themselves, so it doesn't depend on the starting functional. Its screening lacks the attraction between electrons and holes and is too weak, so its gaps were 0.55 eV wider than measured ones on average over 154 crystals (Großmann and colleagues, 2025). Spin–orbit coupling and phonons, which both narrow gaps, are left out. Our DFT code calculates the first step and VASP the further cycles. Our own scripts extrapolate the first step in plane waves and k-points, add the cycles' change, corrected for their coarse mesh, and interpolate onto denser bands."}, "notes": ["QSGW, by VASP on top of our DFT code's G₀W₀, on the structure that r²SCAN relaxed in our DFT code, without spin–orbit coupling or phonons. Starting from HSE06, the levels and orbitals are iterated in both G and the screening.", "Spin–orbit coupling on Ta can narrow the gap by tenths of an eV or more where its p or d states form a band edge, above all a degenerate one."], "caution": "Some of these results are doubtful; see the notes after them.", "structure": {"cell": {"a": 5.155, "c": 14.029}, "sites": [["Mg", "4d", "1/3", "2/3", 0.0162], ["Mg", "4d", "1/3", "2/3", 0.3094], ["Ta", "4c", 0, 0, 0.1427], ["O", "6f", 0.2885, 0, 0.25], ["O", "12g", 0.0287, 0.3467, 0.9153]], "relaxed_in": "r²SCAN", "starting_structure": "a measured one from the Crystallography Open Database"}, "values": {"band_gap_by_QSGW_in_eV": 8.22, "least_direct_gap_by_QSGW_in_eV": 8.22}, "notes_on_the_results": {"notes": ["Band gap by QSGW: 8.22 eV, direct, at Γ. Other k-points, in another valley or along a flat band, lie so near an edge in energy that whether the gap is direct is too close to tell.", "Between the two edge states HSE06 gives a gap of 5.98 eV, one step of GW from it gives 7.31 and QSGW gives 8.22."], "on_the_method": {"caveats": ["The numerical error is about ±0.16 eV, its largest part from the cycles' k-mesh."], "uncertainty_of_the_calculation": {"band gap": "0.16 eV"}}}, "run_times": {"this_calculation": ["Our DFT code, G₀W₀@HSE06 quasiparticle energies with their ground state, 2 runs (30 atoms, 853 bands, 100 eV screening cutoff): 3.3 min (9 k-points) and 19 min (24 k-points) on 16 vCPUs (AMD EPYC).", "Our DFT code, G₀W₀@r²SCAN quasiparticle energies with their ground state, 2 runs (30 atoms, 4 k-points): 93 s (853 bands, 100 eV screening cutoff) and 2.9 min (937 bands, 105 eV screening cutoff) on 4 vCPUs (AMD EPYC).", "Our DFT code, G₀W₀@r²SCAN quasiparticle energies with their ground state (30 atoms, 4 k-points, 1,702 bands, 165 eV screening cutoff): 5.7 min on 16 vCPUs (Intel Xeon).", "Our DFT code, G₀W₀@r²SCAN quasiparticle energies with their ground state (30 atoms, 4 k-points, 3,222 bands, 260 eV screening cutoff): 6.6 min on 60 vCPUs (AMD EPYC).", "Our DFT code, r²SCAN single point with band energies (30 atoms, 36 k-points, bands at 4 k-points): 7 s on 4 vCPUs (AMD EPYC)."]}}